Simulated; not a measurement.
{"formula": "LiY(BH4)4", "space_group": "P-42m", "property": "electric field gradients and quadrupole couplings", "method": {"name": "r²SCAN+rVV10", "program": "dft", "known_error": "In our tests on 74 crystals, 83 quadrupole couplings of various elements lay typically 10% from the measured ones, and within 25% four times in five, though small ones can be far off."}, "notes": ["The gradients are for atoms at rest. Vzz is the tensor's principal value of largest size. A coupling is the size of eQVzz/h, for the isotope's tabulated quadrupole moment Q (Stone, IAEA, INDC(NDS)-0833, 2021). A site's number counts its element's sites in the structure's order.", "Our tests had no ²H.", "The remaining notes are on the crystal's structure and ground state.", "The gap in r²SCAN+rVV10 is typically 20 to 30% too narrow, by our tests."], "values": {"sites": {"Li": {"Vzz_1e21_V_per_m2": 0.0}, "Y": {"Vzz_1e21_V_per_m2": 4.75, "asymmetry": 0.0}, "B": {"Vzz_1e21_V_per_m2": -0.76, "asymmetry": 0.65, "Vzz_axis": "towards a neighbouring H", "isotope": "11B", "quadrupole_coupling_size_MHz": 0.745, "highest_NQR_line_MHz": 0.398}, "H1": {"Vzz_1e21_V_per_m2": 1.93, "asymmetry": 0.09, "isotope": "2H", "quadrupole_coupling_size_MHz": 0.133, "highest_NQR_line_MHz": 0.103}, "H2": {"Vzz_1e21_V_per_m2": 1.51, "asymmetry": 0.4, "isotope": "2H", "quadrupole_coupling_size_MHz": 0.105, "highest_NQR_line_MHz": 0.089}, "H3": {"Vzz_1e21_V_per_m2": 1.64, "asymmetry": 0.18, "isotope": "2H", "quadrupole_coupling_size_MHz": 0.113, "highest_NQR_line_MHz": 0.09}}}, "structure": {"cell": {"a": 6.128, "c": 5.538}, "sites": [["Li", "1a", 0, 0, 0], ["Y", "1d", 0.5, 0.5, 0], ["B", "4n", 0.2517, 0.2517, 0.2197], ["H", "4n", 0.131, 0.131, 0.3258], ["H", "4n", 0.2344, 0.2344, 0.9974], ["H", "8o", 0.2131, 0.4442, 0.2664]], "relaxed_in": "r²SCAN+rVV10", "starting_structure": "a calculated one from the Materials Project"}, "ground_state": {"method": "r²SCAN+rVV10", "program": "dft", "energy_above_hull_meV_per_atom": 15, "magnetic_order": "none"}, "notes_on_the_results": {"notes": ["By Löwdin's projections, B's p orbital along the axis of Vzz holds 1.04 electrons, and the two across it 0.87 each on average. These counts move charge from anions to cations, so they compare only between sites with like neighbours, and to about 0.03 electron. In our tests an imbalance of under 0.2 electron followed the gradient poorly.", "At Li, Vzz is under 0.005 in size, and is counted as zero.", "The remaining notes are on the crystal's structure and ground state.", "The crystal's relaxation began in space group P-42c with 44 atoms in the primitive cell, and ended within 0.03 Å of the higher symmetry of space group P-42m."]}, "run_times": {"this_property": ["r²SCAN+rVV10 single point with electric field gradients (22 atoms, 180 k-points): 17 s on 4 vCPUs (AMD EPYC).", "r²SCAN+rVV10 single point (22 atoms, 180 k-points): 15 s on 4 vCPUs (AMD EPYC).", "Together these used 2.1 vCPU-minutes."]}}